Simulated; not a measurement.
{"formula": "TlAc2OsO8", "space_group": "P-1", "property": "magnetic ground state among collinear orders", "method": {"name": "r²SCAN", "program": "dft", "known_error": "On insulators without a U in our tests, it told rightly whether a magnet has a net moment or is an antiferromagnet in 124 of 135, missed measured ordered moments by 0.4 μB on average, and gave an order to 9 of 22 that really have none."}, "notes": ["The moments are spins alone, and a site's is that within a sphere whose radius is about 0.4 of its atom's shortest bond. That holds only a third to three quarters of a 4d or 5d ion's spin.", "A label such as O1 counts that element's sites, in the structure's order.", "The values with spin–orbit coupling rest on a further run, with no atom moved and the spins started along c. All the others leave it out.", "The magnetic orders were compared without spin–orbit coupling, which is strong on Os, and can change which is lowest."], "caution": "Some of these results are doubtful; see the notes after them.", "structure": {"cell": {"a": 4.662, "b": 5.197, "c": 7.607, "alpha": 90.32, "beta": 95.42, "gamma": 93.06}, "sites": [["Tl", "1a", 0, 0, 0], ["Ac", "2i", 0.3793, 0.4854, 0.7289], ["Os", "1b", 0, 0, 0.5], ["O", "2i", 0.1498, 0.7076, 0.3894], ["O", "2i", 0.2144, 0.942, 0.7254], ["O", "2i", 0.2698, 0.3164, 0.0288], ["O", "2i", 0.2944, 0.2079, 0.4395]], "relaxed_in": "r²SCAN", "starting_structure": "a calculated one from the Alexandria database"}, "values": {"magnetic_order": "antiferromagnetic", "kind_of_order_is_decided_in_this_method": true, "net_moment_μB_per_formula_unit": 0.0, "site_moments_μB": {"Os": [0.36, -0.36], "O1": [0.09, -0.09], "O2": [0.06, -0.06]}, "with_spin_orbit": {"sizes_of_spin_moments_μB": {"Os": 0.34}}, "without_it_on_the_same_k_points": {"sizes_of_spin_moments_μB": {"Os": 0.36}}, "list_of_orders": [{"order": "the ground state's order (spins opposed in none of the Os–Os pairs at 4.66 Å, none at 5.20 Å and all at 7.61 Å)", "energy_meV_per_magnetic_atom": -2.0}, {"order": "spins opposed in none of the Os–Os pairs at 4.66 Å, all at 5.20 Å and all at 7.61 Å", "energy_meV_per_magnetic_atom": -0.3}, {"order": "spins opposed in all of the Os–Os pairs at 4.66 Å, none at 5.20 Å and all at 7.61 Å", "energy_meV_per_magnetic_atom": -0.3}, {"order": "parallel spins", "energy_meV_per_magnetic_atom": 0}]}, "ground_state": {"method": "r²SCAN", "program": "dft", "energy_above_hull_meV_per_atom": 47}, "notes_on_the_results": {"notes": ["By their coarse meshes of k-points, the list's energies can be several meV off.", "Spins are parallel out to 7.16 Å, and opposed in all of the Os–Os pairs at 7.61 Å and in all at 8.54 Å. The spins form alternating (001) layers, 7.6 Å apart.", "This is the lowest state found from nine collinear starts. The list's distances and energies, per Os, are from rougher runs with fewer k-points, on the structure relaxed from parallel spins. With the full k-points, and relaxed only where that promised a gain, this state lies 2.0 meV per Os below parallel spins. Relaxing this order promised next to no gain, so its structure is the one to which the parallel start relaxed. The list leaves out further states, from +1.2 up.", "Without a U, the gap in r²SCAN of a compound with moments on an open d shell can be several times too narrow."]}}